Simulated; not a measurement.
{"formula": "Sc6RuCu", "space_group": "I4/mmm", "property": "magnetic ground state among collinear orders", "method": {"name": "r²SCAN", "program": "dft", "known_error": "On metals with no moment on V to Ni or in an f shell in our tests, it told rightly whether a magnet has a net moment or is an antiferromagnet in 4 of 7, gave moments to 7 of 18 that have no magnetic order, and made weak magnets' moments several times too large. Its competing phases and elements may have used any of our builds. Put on one zero, their energies agreed within 0.13 meV per atom in nine of ten, but about one magnetic run in fifty ended in another state."}, "notes": ["The moments are spins alone, and a site's is that within a sphere whose radius is about 0.4 of its atom's shortest bond.", "A label such as Sc1 counts that element's sites, in the structure's order.", "r²SCAN can give a metal moments that are too large, or that the real one lacks, and can choose the wrong order."], "caution": "Some of these results are doubtful; see the notes after them.", "values": {"magnetic_order": "antiferromagnetic", "kind_of_order_is_decided_in_this_method": true, "net_moment_μB_per_formula_unit": 0.0, "site_moments_μB": {"Sc1": [0.67, -0.67], "Sc2": [0.15, -0.15]}, "list_of_orders": [{"order": "the ground state's order (spins opposed in none of the Sc1–Sc1 pairs at 3.28 Å, none at 4.64 Å and all at 7.73 Å)", "energy_meV_per_magnetic_atom": -7.2}, {"order": "parallel spins", "energy_meV_per_magnetic_atom": 0}, {"order": "spins opposed in 1/4 of the Sc1–Sc1 pairs at 3.28 Å, half at 4.64 Å and all at 7.73 Å", "energy_meV_per_magnetic_atom": 11.7}, {"order": "spins opposed in half of the Sc1–Sc1 pairs at 3.28 Å, half at 4.64 Å and all at 7.73 Å", "energy_meV_per_magnetic_atom": 28}]}, "structure": {"cell": {"a": 4.615, "c": 15.734}, "sites": [["Sc", "4e", 0, 0, 0.2472], ["Sc", "8g", 0, 0.5, 0.0983], ["Ru", "2a", 0, 0, 0], ["Cu", "2b", 0, 0, 0.5]], "relaxed_in": "r²SCAN", "starting_structure": "a calculated one from the Alexandria database"}, "ground_state": {"method": "r²SCAN", "program": "dft", "energy_above_hull_meV_per_atom": 70}, "notes_on_the_results": {"notes": ["By their coarse meshes of k-points, the list's energies can be several meV off.", "Spins are parallel out to 7.30 Å, and opposed in all of the Sc1–Sc1 pairs at 7.78 Å and in all at 7.96 Å. The spins form alternating (001) layers, 7.9 Å apart.", "This is the lowest state found from ten collinear starts. The list's distances and energies, per magnetic atom, are from rougher runs with fewer k-points, on the structure relaxed from parallel spins. With the two compared states relaxed and with the full k-points, this state lies 11.2 meV per magnetic atom below parallel spins. The list leaves out further states, from +35 up. The atoms that count as magnetic here are 1/3 of the Sc."]}}